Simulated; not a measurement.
{"property": "formation energy and charge levels of a defect in a 2D semiconductor or insulator", "host": "monolayer WS₂ (2H)", "formula": "WS2", "defect": "the atoms of NH₂ on a site of S", "symbol": "NH₂_S", "series": ["Groups on a site of S, in monolayer WS₂, with what is put in changing", "Monolayers with NH₂ on the site of an anion, with the host changing"], "method": "Plane-wave PAW DFT in our DFT code, on a free-standing monolayer that repeats only in its plane, with no symmetry and no vibrations. r²SCAN+rVV10 made 80 rough relaxations in a cell of 48 sites at one k-point, from different sites, remade bonds, random moves and net spins, and from the lowest neutral shapes among 120 relaxations in the learned potential PET-MAD and in another. r²SCAN+rVV10 relaxed the lowest few at each charge in the main cell of 108 sites at Γ, and HSE06, which has no dispersion here, relaxed the lowest few of those, and each charge's shape at the next. r²SCAN+rVV10 also tried HSE06's lowest. rev-vdW-DF2 relaxed only r²SCAN+rVV10's lowest, or failing that HSE06's. Each of these three functionals has its own lattice, which is held. Forces were brought under 0.025 eV/Å. The charges from −2 to +2 were tried. The screened hybrid is a single point on HSE06's structure. It is r²SCAN with a share of exact exchange that follows the sheet's calculated screening, from 7% at short range to 100% at long range. Spin–orbit coupling is only in the values that name it, which are single points with any moment along the normal. Each listed charge's lowest state in the main cell was tested by our DFT code's search for lower electronic states. A charged cell is corrected to a lone defect by our own form of the dielectric-slab correction (after Komsa and others, Phys. Rev. X 4, 031044), with r²SCAN+rVV10's static polarisabilities and the far atoms' potentials.", "lab_check_and_known_error": "This kind missed its lab check for levels, sites and ionisation energies, and passed it for the type of doping. The levels were measured by tunnelling in Mo and W dichalcogenides on substrates, while these sheets are free, and are themselves uncertain by 0.1 to 0.35 eV. With spin–orbit shifts added, HSE06's one-electron levels missed 21 measured depths by 0.30 eV on average (14% of the gap, against a mark of 10%), mostly by being shallower, and ordered 87% of clearly different pairs rightly. Its charge transition levels missed 12 by 0.29 eV (15%), the screened hybrid's by 0.27 (14%), and both ordered only 55% rightly. HSE06 had the measured type of doping in 24 of 26 cases, and the site, shape or spin in 10 of 14, some of them measured on thicker crystals, and two hosts' ionisation energies missed by 3% on average. Before doubtful measurements were set aside those were 25 of 29, 10 of 15 and, for three hosts, 6%. No formation energy was checked against a measurement. In r²SCAN+rVV10, and mostly in Mo and W dichalcogenides, a cell about twice as large moved formation energies and levels by 0.02 eV on average (under 1% of the mean energy or gap), though a shallow carrier's can move by 0.2. In that functional VASP repeated 49 formation energies to 0.02 eV on average (0.7% of their mean size), and 99 levels to under 0.01 eV (0.3% of the gap). In 59 cases from across this kind, a search with three times the starts found an HSE06 state that was over 0.1 eV lower (4% of a typical gap) at 10 of 195 charges, by up to 0.85 eV, though at none in a Mo or W dichalcogenide.", "definitions": "A defect counts as named while its guests stay near their sites and no other atom leaves its own by most of a bond. Other defects of the same atoms, such as swaps, weren't searched in full. Charge transition levels are thermodynamic, between the lowest shapes and spins found at each charge, and include the weakly screened energy of charging a sheet in vacuum. Of the band gaps, only the screened hybrid's and G₀W₀'s have that energy too, so a level just beyond another method's edge (a negative depth) can be inside a free sheet's gap. The screened hybrid's depths can be a few tenths of an eV too large, as its gap is mostly wider than G₀W₀'s and lacks spin–orbit coupling. A substrate or a dielectric would narrow the gap, and make donors and acceptors shallower. A carrier spreads over the cell if its mean weight on the outer half of the atoms is over 60% of that on all. A charge that is only such a carrier isn't counted, and a method that doesn't hold a charge has no value for its levels. A defect that is positive at mid-gap acts as a donor, and one that is negative as an acceptor, while a neutral one may still be a deep trap. There two charges are given where a level lies within 0.1 eV, and a neutral defect's spread carrier counts as given up. The screening length is 2π times the in-plane polarisability. One-electron levels are Kohn–Sham eigenvalues above that method's valence band, aligned by the far atoms with no charge correction. They're among the ten bands on either side of the last filled one, less those that spread over the cell. Without spin or spin–orbit coupling each holds two electrons. HSE06's solid reservoirs have r²SCAN+rVV10's cells, which are scaled to its own minimum unless they hold layers, chains or molecules. In a limit that is rich in one of the host's elements, the monolayer sets the other's, and no further compound is considered. A method in which the monolayer is unstable against its elements has no such limits. Heights count from the bent sheet, and nearest atoms are in Å from the defect's middle, with z along the normal. Moments are Hirshfeld's. A small v is a vacancy.", "notes": ["At the charge +2, r²SCAN+rVV10 didn't hold a further hole at the defect.", "At the charge -2, r²SCAN+rVV10 didn't hold a further electron at the defect.", "In HSE06 the charge -1 is stable over less than 0.15 eV, which is within the method's error."], "host_values": {"lattice_constants_Å": {"HSE06": [3.159], "r²SCAN+rVV10": [3.17], "rev-vdW-DF2": [3.173]}, "bonds_in_HSE06_Å": {"W–S": [2.4]}, "band_gap_eV": {"HSE06": 2.36, "screened hybrid": 2.93, "r²SCAN+rVV10": 1.97, "rev-vdW-DF2": 1.86, "r²SCAN+rVV10 with spin–orbit coupling": 1.71, "G₀W₀ from r²SCAN, on HSE06's structure": 2.7}, "valence_band_from_the_vacuum_eV": {"HSE06": -6.11, "screened hybrid": -6.43, "r²SCAN+rVV10": -5.95, "rev-vdW-DF2": -5.93, "r²SCAN+rVV10 with spin–orbit coupling": -5.72}, "static_screening_length_in_r²SCAN+rVV10_Å": 37.7, "formation_energy_eV_per_formula_unit": {"HSE06": -2.74, "r²SCAN+rVV10": -2.55, "rev-vdW-DF2": -2.49}}, "formation_energy_when_neutral_eV": {"from N₂ gas, H₂ gas and α-S": {"HSE06": 1.76, "r²SCAN+rVV10": 1.57, "rev-vdW-DF2": 1.71}, "on the two limits": "They are lower bounds, since a guest's own compounds with the host's elements may form first, which can raise them by several eV.", "W-rich, with N from N₂ gas and H from H₂ gas": {"HSE06": 0.39, "r²SCAN+rVV10": 0.29, "rev-vdW-DF2": 0.46}, "S-rich, with N from N₂ gas and H from H₂ gas": {"HSE06": 1.76, "r²SCAN+rVV10": 1.57, "rev-vdW-DF2": 1.71}}, "charge_with_the_Fermi_level_at_mid_gap": {"HSE06": "+1 or 0", "screened hybrid": "+1 or 0", "r²SCAN+rVV10": "+1 or 0", "rev-vdW-DF2": "+1 or 0"}, "charges_stable_within_the_gap": {"HSE06": [1, 0, -1], "screened hybrid": [1, 0, -1]}, "charge_transition_levels": [{"transition": "(+1/0)", "caution": "Some of these results are doubtful; see the notes after them.", "from_the_vacuum_eV": {"HSE06": -5.02, "screened hybrid": -4.99, "r²SCAN+rVV10": -4.95, "rev-vdW-DF2": -4.93, "r²SCAN+rVV10 with spin–orbit coupling": -4.96}, "above_the_valence_band_eV": {"HSE06": 1.09, "screened hybrid": 1.44, "r²SCAN+rVV10": 1.0, "rev-vdW-DF2": 1.0, "r²SCAN+rVV10 with spin–orbit coupling": 0.77}, "below_the_conduction_band_eV": {"HSE06": 1.27, "screened hybrid": 1.49, "r²SCAN+rVV10": 0.97, "rev-vdW-DF2": 0.87, "r²SCAN+rVV10 with spin–orbit coupling": 0.95}, "notes_on_the_results": {"caution": ["In HSE06 at the charge +1 the group has parted, so this level includes breaking its bond."]}}, {"transition": "(0/-1)", "from_the_vacuum_eV": {"HSE06": -3.9, "screened hybrid": -3.92, "r²SCAN+rVV10": -3.97, "rev-vdW-DF2": -4.2, "r²SCAN+rVV10 with spin–orbit coupling": -3.98}, "above_the_valence_band_eV": {"HSE06": 2.22, "screened hybrid": 2.51, "r²SCAN+rVV10": 1.98, "rev-vdW-DF2": 1.73, "r²SCAN+rVV10 with spin–orbit coupling": 1.74}, "below_the_conduction_band_eV": {"HSE06": 0.15, "screened hybrid": 0.42, "r²SCAN+rVV10": -0.01, "rev-vdW-DF2": 0.14, "r²SCAN+rVV10 with spin–orbit coupling": -0.03}}], "agreement_of_the_methods": "HSE06, r²SCAN+rVV10 and rev-vdW-DF2 agree on the sign of the formation energy from the elements, and span 0.19 eV, or 11% of the largest. HSE06, screened hybrid, r²SCAN+rVV10 and rev-vdW-DF2 agree on its charge at mid-gap, though a level lies close to there. From the vacuum, the 4 functionals' (+1/0) levels span 0.09 eV, or 4% of HSE06's gap. From the vacuum, the 4 functionals' (0/-1) levels span 0.30 eV, or 13% of HSE06's gap.", "states": [{"charge": 1, "method": "HSE06", "net_spin_μB": 0, "structure": "One N lies 0.49 Å inwards from a site of S, with 1 H at 1.01 Å and 3 W at 2.08 and 2.11 (×2) Å. One H lies 0.14 Å from the sheet's middle plane, in a hollow, with 3 W at 1.85 Å. One H lies 0.52 Å outwards from a site of S, with 1 N at 1.01 Å.", "Bader_charges_e": ["N -1.34", "H -0.36", "H +0.42"], "one_electron_levels_in_the_gap_eV": {"HSE06": [], "r²SCAN+rVV10 with spin–orbit coupling": ["1.51 (×2): empty"]}, "charge_correction_eV": 0.8, "nearest_atoms": ["N 0.00 -0.63 1.01", "H 0.00 1.25 -0.19", "H 0.00 -0.62 2.02", "W 0.00 3.08 -0.05", "W -1.56 0.27 -0.09", "W 1.57 0.27 -0.09", "W 0.00 -2.40 -0.09", "S 1.62 2.16 -1.62", "S -1.62 2.16 -1.62", "S 0.00 -0.63 -1.72", "S -1.57 2.10 1.52", "S 1.58 2.10 1.52", "S 3.11 -0.60 1.52", "S -3.11 -0.60 1.52", "S -1.55 -3.29 1.51", "S 1.55 -3.29 1.51", "W -3.17 3.05 -0.02", "W 3.17 3.05 -0.02"], "next_states_found": [{"higher_by_eV": {"HSE06": 0.14}, "net_spin_μB": 0, "structure": "One N lies 0.49 Å inwards from a site of S, with 1 H at 1.01 Å and 3 W at 2.08 Å. One H lies 0.52 Å outwards and 0.05 Å sideways from a site of S, with 1 N at 1.01 Å. One H lies 1.24 Å beyond the sheet's outer plane of atoms, in line with a site of S along the normal, with 1 S at 1.35 Å."}, {"higher_by_eV": {"HSE06": 0.25}, "net_spin_μB": 0, "structure": "One N lies 0.26 Å inwards and 0.16 Å sideways from a site of S, with 2 H at 1.02 and 1.05 Å and 3 W at 2.17 (×2) and 2.39 Å. One H lies 0.24 Å outwards and 0.76 Å sideways from a site of S, with 1 N at 1.05 Å and 1 W at 2.12 Å. One H lies 0.58 Å outwards and 0.74 Å sideways from a site of S, with 1 N at 1.02 Å."}]}, {"charge": 0, "method": "HSE06", "net_spin_μB": 1, "structure": "One N lies 0.09 Å inwards and 0.38 Å sideways from a site of S, with 2 H at 1.02 Å and 2 W at 2.17 Å. From it, that site's other neighbours are 1 W at 2.83 Å. One H lies 0.31 Å outwards and 0.55 Å sideways from a site of S, with 1 N at 1.01 Å. One H lies 0.71 Å outwards and 1.00 Å sideways from a site of S, with 1 N at 1.02 Å.", "largest_moments_μB": ["W 0.68"], "Bader_charges_e": ["N -1.27", "H +0.39", "H +0.39"], "one_electron_levels_in_the_gap_eV": {"HSE06": ["0.58: up, filled, 60% on W, 28% on S, 8% on H", "2.20: down, empty, 60% on W, 31% on S, 7% on H"], "r²SCAN+rVV10 with spin–orbit coupling": ["0.53: filled", "1.49: empty"]}, "nearest_atoms": ["N -0.09 -0.05 1.47", "H 0.72 0.41 1.86", "H -0.63 -0.36 2.28", "W 0.21 -1.66 0.05", "W -1.33 1.02 0.05", "W 1.90 1.10 -0.18", "S -2.95 0.13 1.58", "S -1.36 -2.62 1.58", "S 3.37 0.17 1.49", "S 1.83 2.83 1.49", "S 0.23 0.13 -1.54", "S -1.31 2.86 1.58", "S 1.82 -2.56 1.58", "W -2.93 -1.69 0.02"], "next_states_found": [{"higher_by_eV": {"HSE06": 0.29}, "net_spin_μB": 1, "structure": "One N lies 0.50 Å inwards from a site of S, with 1 H at 1.01 Å and 3 W at 2.08 Å. One H lies 0.52 Å outwards and 0.05 Å sideways from a site of S, with 1 N at 1.01 Å. One H lies 1.07 Å beyond the sheet's outer plane of atoms, leaning from its nearest atom, with 1 S at 1.40 Å."}, {"higher_by_eV": {"HSE06": 0.47}, "net_spin_μB": 1, "structure": "One N lies 0.49 Å inwards and 0.11 Å sideways from a site of S, with 1 H at 1.01 Å and 3 W at 2.07 and 2.10 (×2) Å. One H lies 0.12 Å from the sheet's middle plane, in a hollow, with 3 W at 1.81 (×2) and 2.05 Å. One H lies 0.52 Å outwards and 0.10 Å sideways from a site of S, with 1 N at 1.01 Å."}]}, {"charge": -1, "method": "HSE06", "net_spin_μB": 0, "structure": "One N lies 0.48 Å sideways from a site of S, with 2 H at 1.02 Å and 2 W at 2.17 Å. From it, that site's other neighbours are 1 W at 2.98 Å. One H lies 0.38 Å outwards and 0.46 Å sideways from a site of S, with 1 N at 1.01 Å. One H lies 0.81 Å outwards and 1.12 Å sideways from a site of S, with 1 N at 1.02 Å.", "Bader_charges_e": ["N -1.24", "H +0.41", "H +0.35"], "one_electron_levels_in_the_gap_eV": {"HSE06": ["1.37: filled, 61% on W, 28% on S, 8% on H"], "r²SCAN+rVV10 with spin–orbit coupling": ["1.16 (×2): filled"]}, "charge_correction_eV": 0.77, "nearest_atoms": ["N -0.09 -0.05 1.57", "H 0.73 0.42 1.92", "H -0.64 -0.37 2.38", "W -1.22 1.03 0.08", "W 0.29 -1.58 0.08", "S -2.88 0.18 1.59", "S -1.28 -2.58 1.59", "W 1.96 1.13 -0.22", "S 1.92 2.85 1.46", "S 3.43 0.23 1.46", "S 1.92 -2.49 1.58", "S -1.19 2.90 1.58", "S 0.30 0.17 -1.56", "W -2.85 -1.65 0.03"], "next_states_found": [{"higher_by_eV": {"HSE06": 0.14}, "net_spin_μB": 0, "structure": "One N lies 0.50 Å inwards from a site of S, with 1 H at 1.01 Å and 3 W at 2.08 Å. One H lies 0.51 Å outwards from a site of S, with 1 N at 1.01 Å. One H lies 1.08 Å beyond the sheet's outer plane of atoms, leaning from its nearest atom, with 1 S at 1.43 Å. Of the host's atoms, these have drawn apart: S–W from 2.40 to 2.87 Å."}]}], "lowest_neutral_shapes_of_the_search": [{"method": "r²SCAN+rVV10, roughly, in the small cell", "above_the_lowest_eV": 0.0, "net_spin_μB": 1, "structure": "One N lies 0.09 Å inwards and 0.38 Å sideways from a site of S, with 2 H at 1.02 Å and 2 W at 2.17 Å. From it, that site's other neighbours are 1 W at 2.83 Å. One H lies 0.32 Å outwards and 0.55 Å sideways from a site of S, with 1 N at 1.02 Å. One H lies 0.72 Å outwards and 1.00 Å sideways from a site of S, with 1 N at 1.02 Å."}, {"method": "r²SCAN+rVV10, roughly, in the small cell", "above_the_lowest_eV": 0.23, "net_spin_μB": 1, "structure": "One N lies 0.49 Å inwards from a site of S, with 1 H at 1.02 Å and 3 W at 2.09 Å. One H lies 0.53 Å outwards from a site of S, with 1 N at 1.02 Å. One H lies 1.07 Å beyond the sheet's outer plane of atoms, leaning from its nearest atom, with 1 S at 1.42 Å."}, {"method": "r²SCAN+rVV10, roughly, in the small cell", "above_the_lowest_eV": 0.36, "net_spin_μB": 1, "structure": "One N lies 0.48 Å inwards and 0.10 Å sideways from a site of S, with 1 H at 1.01 Å and 3 W at 2.08 and 2.11 (×2) Å. One H lies 0.10 Å from the sheet's middle plane, in a hollow, with 3 W at 1.83 (×2) and 2.00 Å. One H lies 0.54 Å outwards and 0.10 Å sideways from a site of S, with 1 N at 1.01 Å."}], "run_times": ["r²SCAN+rVV10 single point in our DFT code (48 atoms): 13 s on 4 vCPUs (AMD EPYC).", "r²SCAN+rVV10 rough relaxations of the search, up to eight in turn, in our DFT code, 17 runs (50 atoms): 31 to 1,856 s each on 4 vCPUs (AMD EPYC, Intel Xeon).", "relaxations with a learned potential, and not DFT (50 atoms): 15 s on one shared H100.", "relaxations with the learned potential PET-MAD, and not DFT (50 atoms): 153 s on 16 vCPUs (AMD EPYC).", "r²SCAN+rVV10 single point in our DFT code, 5 runs (108 to 110 atoms): 25 to 68 s each on 16 vCPUs (AMD EPYC, Intel Xeon).", "r²SCAN+rVV10 relaxation in our DFT code, 12 runs (110 atoms): 43 to 204 s each on 16 vCPUs (AMD EPYC, Intel Xeon).", "HSE06 single point in our DFT code (108 atoms): 15 s on one H200.", "HSE06 relaxation in our DFT code, 8 runs (110 atoms): 11 to 20 s each on one H200.", "HSE06 search for a lower electronic state in our DFT code, 3 runs (110 atoms): 38 to 63 s each on one H200.", "r²SCAN+rVV10 search for a lower electronic state in our DFT code, 4 runs (110 atoms): 130 to 1,026 s each on 16 vCPUs (AMD EPYC, Intel Xeon).", "screened hybrid single point in our DFT code (108 atoms): 26 s on one H100.", "screened hybrid single point with a search for a lower electronic state in our DFT code, 3 runs (110 atoms): 36 to 90 s each on one H200.", "rev-vdW-DF2 single point in our DFT code (108 atoms): 22 s on 16 vCPUs (AMD EPYC).", "rev-vdW-DF2 relaxation with a search for a lower electronic state in our DFT code, 3 runs (110 atoms): 63 to 233 s each on 16 vCPUs (AMD EPYC).", "r²SCAN+rVV10 spin–orbit single point in our DFT code (108 atoms): 12 s on one H200.", "r²SCAN+rVV10 spin–orbit single point with a search for a lower electronic state in our DFT code, 3 runs (110 atoms): 16 to 29 s each on one H200."]}